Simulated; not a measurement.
{"formula": "SrPtH2Cl8", "space_group": "P-1", "property": "spin–orbit splittings at the band edges", "method": {"name": "r²SCAN with spin–orbit coupling", "program": "dft", "known_error": "In our tests on 11 semiconductors with no atom heavier than tellurium, r²SCAN's split-off energies were typically 5% under the measured ones (in Carrier and Wei, arXiv:cond-mat/0403409), while its gaps are usually too narrow, and its spin splittings have had only one test against measurement (Sakano et al., arXiv:1205.3005)."}, "notes": ["The bands, and so the gap, were made self-consistent with spin–orbit coupling, with no atom moved.", "The crystal has an inversion, which with time reversal keeps every level twofold, so no band's spins are split.", "Coordinates of k are in the reciprocal axes of the conventional cell.", "The remaining notes are on the crystal's structure and ground state.", "In our tests on compounds of Rh, Ir, Pd, Pt or Au with oxygen or a halogen, the gap in r²SCAN+rVV10 was typically 30 to 50% narrower than HSE06's, which may itself be too wide."], "structure": {"cell": {"a": 6.198, "b": 6.316, "c": 7.918, "alpha": 84.7, "beta": 70.32, "gamma": 77.93}, "sites": [["Sr", "1a", 0, 0, 0], ["Pt", "1b", 0, 0, 0.5], ["H", "2i", 0.2666, 0.6041, 0.7197], ["Cl", "2i", 0.2228, 0.1317, 0.6377], ["Cl", "2i", 0.2319, 0.6564, 0.4879], ["Cl", "2i", 0.2582, 0.0889, 0.2223], ["Cl", "2i", 0.2865, 0.5673, 0.8868]], "relaxed_in": "r²SCAN+rVV10", "starting_structure": "a calculated one from the Alexandria database"}, "values": {"r²SCAN_gap_without_the_coupling_eV": 1.97, "r²SCAN_gap_with_the_coupling_eV": 1.98, "valence_top_at": "zone-boundary point k = (0, 0.5, 0.5)", "conduction_bottom_at": "zone-boundary point k = (0.5, 0, 0.5)", "valence_spin_splitting_meV": 0, "valence_spin_splitting_coefficient_α_eV_Å": 0, "conduction_spin_splitting_meV": 0, "conduction_spin_splitting_coefficient_α_eV_Å": 0}, "ground_state": {"method": "r²SCAN+rVV10", "program": "dft", "energy_above_hull_meV_per_atom": 49, "magnetic_order": "none"}, "notes_on_the_results": {"notes": ["Without the coupling, neither edge is a threefold level that lies clear of the other bands, so no split-off energy is given."]}, "run_times": {"this_property": ["r²SCAN single point (12 atoms, 45 k-points): 20 s on 4 vCPUs (Intel Xeon).", "r²SCAN single point (12 atoms, 144 k-points): 15 s on 16 vCPUs (Intel Xeon).", "r²SCAN single point with band energies, 2 runs (12 atoms, 45 k-points): 8 s (bands at 83 k-points) and 17 s (bands at 145 k-points) on 16 vCPUs (Intel Xeon).", "r²SCAN single point with band energies (12 atoms, 45 k-points, bands at 30 k-points): 24 s on 4 vCPUs (Intel Xeon).", "r²SCAN+SOC single point with band energies (12 atoms, 45 k-points, with a search for the band edges over many further k-points): 15 s on 16 vCPUs (Intel Xeon).", "Together these used 18 vCPU-minutes."]}}